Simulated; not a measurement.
{"formula": "Pd14CuGe", "space_group": "Amm2", "property": "Bader charges", "method": {"name": "r²SCAN, with Bader's analysis of the density", "program": "our DFT code", "known_error": "In our tests on over 100 crystals, our DFT code's and VASP's mean charges of an element differed by 0.01 e in the median, and by about 0.3 e at most, in perchlorates, where our DFT code's match a calculation with all the electrons."}, "notes": ["Sites are numbered by element in the order of the structure's list, and are given only where an element's atoms differ by 0.05 e or more.", "A Bader charge is not an oxidation state: in a salt it's usually smaller, and in an alloy it also counts how the atoms share the space.", "Our own script averages the atoms' charges, and gives any maximum of the density on a bond between two like atoms of a non-metal or metalloid to those atoms.", "Electrons between the atoms, as in an electride, count as an atom's unless the density has a maximum there."], "caution": "The crystal's structure or ground state is in some doubt; see the notes after the results.", "structure": {"cell": {"a": 8.967, "b": 5.597, "c": 9.394}, "sites": [["Pd", "2a", 0, 0, 0], ["Pd", "2a", 0, 0, 0.4978], ["Pd", "4c", 0.2468, 0, 0.6728], ["Pd", "4c", 0.249, 0, 0.1766], ["Pd", "4d", 0, 0.2499, 0.7517], ["Pd", "4e", 0.5, 0.2485, 0.6186], ["Pd", "8f", 0.2658, 0.2466, 0.923], ["Cu", "2b", 0.5, 0, 0.3595], ["Ge", "2b", 0.5, 0, 0.8562]], "relaxed_in": "r²SCAN", "starting_structure": "a calculated one from the Alexandria database"}, "values": {"mean_charges_e": {"Pd": -0.06, "Cu": 0.3, "Ge": 0.52}, "charges_of_unlike_sites_e": {"Pd1": -0.01, "Pd2": -0.03, "Pd3": -0.03, "Pd4": -0.04, "Pd5": -0.02, "Pd6": -0.12, "Pd7": -0.09}, "mean_basin_volumes_Å3": {"Pd": 15.1, "Cu": 11.1, "Ge": 13.1}}, "ground_state": {"method": "r²SCAN", "program": "our DFT code", "energy_above_hull_meV_per_atom": 41, "magnetic_order": "ferromagnetic", "kind_of_order_is_decided_in_this_method": false}, "notes_on_the_results": {"notes": ["The remaining notes are on the crystal's structure and ground state.", "The magnetic order is undecided, since the lowest states are too close to rank with confidence. DFT often gives a metal weak moments that the real one lacks, so this one's may not be real."]}, "run_times": {"this_property": ["Our DFT code, r²SCAN single point with Bader charges (16 atoms, 960 k-points, spin-polarised): 3.6 min on 16 vCPUs (Intel Xeon)."]}}